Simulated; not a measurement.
{"formula": "Pt3Bi2Te2", "space_group": "C2/m", "property": "electric field gradients and quadrupole couplings", "method": {"name": "r²SCAN", "program": "dft", "known_error": "These runs use's own PAW data, which differ from the ground state's."}, "notes": ["Spin–orbit coupling is left out, which can move the gradients at and beside Pt, Bi and Te. In our tests it moved some heavy elements' by next to nothing, and Bi's in Bi₂Se₃ by over half."], "caution": "Some of these results are doubtful; see the notes after them.", "values": {"sites": {"Pt1": {"Vzz_1e21_V_per_m2": -9.51, "asymmetry": 0.12}, "Pt2": {"Vzz_1e21_V_per_m2": 7.38, "asymmetry": 0.65}, "Bi": {"Vzz_1e21_V_per_m2": -15.3, "asymmetry": 0.96, "Vzz_axis": "towards a neighbouring Pt", "isotope": "209Bi", "quadrupole_coupling_size_MHz": 156, "highest_NQR_line_MHz": 23.9}, "Te": {"Vzz_1e21_V_per_m2": 17.5, "asymmetry": 0.8}}}, "structure": {"cell": {"a": 13.111, "b": 4.309, "c": 7.065, "beta": 121.57}, "sites": [["Pt", "2a", 0, 0, 0], ["Pt", "4i", 0.2604, 0, 0.2356], ["Bi", "4i", 0.3648, 0, 0.7012], ["Te", "4i", 0.1195, 0, 0.7769]], "relaxed_in": "r²SCAN", "starting_structure": "a calculated one from the Alexandria database"}, "ground_state": {"method": "r²SCAN", "program": "dft", "energy_above_hull_meV_per_atom": 61, "magnetic_order": "none"}, "notes_on_the_results": {"notes": ["The gradients are for atoms at rest. Vzz is the tensor's principal value of largest size. A coupling is the size of eQVzz/h, for the isotope's tabulated quadrupole moment Q (Stone, IAEA, INDC(NDS)-0833, 2021, and for Bi arXiv:2503.19488). A site's number counts its element's sites in the structure's order.", "By Löwdin's projections in the DFT code, Bi's p orbital along the axis of Vzz holds 1.06 electrons, and the two across it 1.01 each on average. These counts move charge from anions to cations, so they compare only between sites with like neighbours, and to about 0.03 electron. In our tests an imbalance of under 0.2 electron followed the gradient poorly.", "The gradient at Pt1 and Pt2 is what is left of large parts that cancel.", "At Pt1, Pt2 and Te, a coarser mesh of k-points may change the gradient by up to a quarter, or by 0.04 × 10²¹ V/m² where it is small.", "We haven't compared a gradient at Pt1 and Pt2 with measurement, so the known error doesn't cover it.", "Where the asymmetry is near 1, Vzz's sign and axis say little."]}, "run_times": {"this_property": ["r²SCAN single point with electric field gradients (7 atoms, 2,400 k-points): 88 s on 16 vCPUs (Intel Xeon).", "r²SCAN single point with electric field gradients on a coarser k-mesh as a check (7 atoms, 1,215 k-points): 89 s on 4 vCPUs (Intel Xeon).", "r²SCAN single point (7 atoms, 540 k-points): 17 s on 16 vCPUs (AMD EPYC).", "Together these used 34 vCPU-minutes."]}}